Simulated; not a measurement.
{"formula": "BaMg2(BO3)2", "space_group": "P-1", "property": "refractive index and optical absorption", "method": {"name": "r²SCAN by independent particles, moved to HSE06's gap, without excitons, local fields, phonons or spin–orbit coupling", "program": "dft", "known_error": "In our tests on 54 crystals with direct gaps over 1.2 eV, it missed the refractive index measured below the gap by 3% on average, while Abbe numbers were about a quarter too high, and absorption near the edge was often only half the measured."}, "notes": ["The remaining notes are on the crystal's structure and ground state.", "The gap in r²SCAN is typically 20 to 30% too narrow, by our tests."], "structure": {"cell": {"a": 4.975, "b": 5.183, "c": 6.91, "alpha": 86.47, "beta": 73.28, "gamma": 62.34}, "sites": [["Ba", "1a", 0, 0, 0], ["Mg", "2i", 0.4243, 0.3219, 0.6433], ["B", "2i", 0.2685, 0.3068, 0.2723], ["O", "2i", 0.0225, 0.535, 0.2233], ["O", "2i", 0.3368, 0.022, 0.2404], ["O", "2i", 0.478, 0.3542, 0.3465]], "relaxed_in": "r²SCAN", "starting_structure": "a calculated one from the Alexandria database"}, "values": {"refractive_index_at_long_wavelengths": 1.6, "electronic_permittivity": 2.56, "refractive_index_at_589_nm": 1.61, "refractive_index_at_589_nm_by_polarisation": {"at 43° from c": 1.58, "at 34° from a": 1.63, "at 12° from b": 1.63}, "birefringence_at_long_wavelengths": 0.049, "birefringence_at_589_nm": 0.051, "abbe_number": 62, "onset_of_direct_absorption_at_1_per_μm_eV": 6.34, "onset_above_band_gap_eV": 0.73, "onset_of_direct_absorption_at_10_per_μm_eV": 7.58, "direct_absorption_at_589_nm_per_μm": 0, "efficiency_of_an_ideal_solar_cell_0.5_μm_thick_by_direct_absorption_percent": 0.0}, "ground_state": {"method": "r²SCAN", "program": "dft", "energy_above_hull_meV_per_atom": 71, "magnetic_order": "none"}, "notes_on_the_results": {"notes": ["Every transition is moved up by 1.15 eV, which makes the least direct gap 5.75 eV, as in HSE06. The band gap in HSE06 is 5.61 eV, and without phonons nothing is absorbed between the two.", "The transition across r²SCAN's least direct gap, at Γ, is weak: its Kane energy 2|p|²/m is 0.04 eV, as a mean over polarisations. The first transition at that point whose mean Kane energy is 1 eV or more lies 1.24 eV higher.", "Direct absorption that is under 1 per μm, but can still matter in a thick piece, begins at the least direct gap of 5.75 eV.", "Some polarisation reaches 1 per μm at 6.22 eV, and at 7.12 eV all of them do, a spread of 0.89 eV. The first polarisation lies at 43° from a and the last at 44° from c, 82° apart.", "Up to 13 eV, the mean ε₂, smoothed, has a peak of 2.9 at 10.8 eV.", "The onsets share the error of HSE06's gap. In our tests on crystals other than halides to which it gave 4 to 6 eV, HSE06 missed 14 measured band gaps by 0.4 eV on average, nearly always too narrow, and 28 edges of absorption by as much, either way."]}, "run_times": {"this_property": ["HSE06 single point with band energies (11 atoms, 48 k-points, bands at 4 k-points): 14 s on 16 vCPUs (AMD EPYC).", "r²SCAN single point with independent-particle optics, 2 runs (11 atoms, 120 k-points): 17 s (1 k-point for the optics, 27 empty bands) and 5.0 min (39 empty bands) on 4 vCPUs (AMD EPYC).", "Together these used 25 vCPU-minutes."]}}